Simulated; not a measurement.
{"formula": "C32H16CuF12N8Sb2", "space_group": "P-1", "property": "plasma frequency and Fermi velocity", "method": {"name": "r²SCAN+rVV10", "program": "The DFT code and BoltzTraP2 26.3.1", "known_error": "In our tests on 28 metals, its plasma frequencies missed the measured ones by 13% in the median and were mostly too high, most of all in the magnets Fe and FeSn, at 1.7 and 2.6 times the measured."}, "notes": ["BoltzTraP2 interpolated the bands from 418 irreducible k-points. The sums over the Fermi surface are at 300 K, without spin–orbit coupling. The plasma frequency is Drude's, unscreened. All electrons are taken to have one mean free path λ, which isn't calculated. Correlations that make electrons heavier are left out.", "These are the figures of the magnetic order that is given, and can change much with that order.", "The remaining notes are on the crystal's structure and ground state.", "Without a U, r²SCAN+rVV10 can turn an insulating salt or complex with moments into a metal.", "r²SCAN+rVV10 can give a metal moments that are too large, or that the real one lacks, and can choose the wrong order."], "caution": "Some of these results are doubtful; see the notes after them.", "values": {"plasma_frequency_eV": 0.24, "rms_fermi_velocity_1e5_m_per_s": 0.51, "resistivity_times_mean_free_path_1e-16_ohm_m2": 667, "lowest_plasma_frequency_eV": 0.08, "highest_plasma_frequency_eV": 0.37, "resistivity_times_mean_free_path_along_best_axis_1e-16_ohm_m2": 302, "resistivity_times_mean_free_path_along_worst_axis_1e-16_ohm_m2": null, "spin_polarisation_of_current_percent": -61}, "structure": {"cell": {"a": 7.962, "b": 9.047, "c": 11.083, "alpha": 92.34, "beta": 100.97, "gamma": 96.33}, "sites": [["Cu", "1a", 0, 0, 0], ["Sb", "2i", 0.0072, 0.7197, 0.7011], ["C", "2i", 0.1268, 0.849, 0.2244], ["C", "2i", 0.1611, 0.2217, 0.8562], ["C", "2i", 0.2818, 0.8394, 0.3162], ["C", "2i", 0.3118, 0.7576, 0.419], ["C", "2i", 0.3258, 0.3061, 0.8511], ["C", "2i", 0.3345, 0.9978, 0.169], ["C", "2i", 0.3474, 0.1611, 0.0159], ["C", "2i", 0.3735, 0.4053, 0.7688], ["C", "2i", 0.3371, 0.5664, 0.1055], ["C", "2i", 0.4134, 0.9318, 0.2801], ["C", "2i", 0.3863, 0.1378, 0.5508], ["C", "2i", 0.3866, 0.6687, 0.0233], ["C", "2i", 0.4432, 0.2689, 0.9523], ["C", "2i", 0.4189, 0.0545, 0.6549], ["C", "2i", 0.482, 0.7714, 0.4857], ["C", "2i", 0.4541, 0.5308, 0.2073], ["N", "2i", 0.0228, 0.2265, 0.7704], ["N", "2i", 0.1638, 0.9431, 0.1371], ["N", "2i", 0.1779, 0.1405, 0.9585], ["N", "2i", 0.4223, 0.0957, 0.1125], ["H", "2i", 0.2096, 0.6854, 0.4463], ["H", "2i", 0.2047, 0.5147, 0.0907], ["H", "2i", 0.2818, 0.4325, 0.6899], ["H", "2i", 0.256, 0.1298, 0.4981], ["H", "2i", 0.2961, 0.6975, 0.9445], ["H", "2i", 0.3168, 0.9829, 0.6827], ["H", "2i", 0.4099, 0.4514, 0.2683], ["H", "2i", 0.5114, 0.7107, 0.5678], ["F", "2i", -0.0084, 0.4459, 0.2], ["F", "2i", 0.0124, 0.8941, 0.6122], ["F", "2i", 0.1038, 0.3986, 0.4417], ["F", "2i", 0.1124, 0.8419, 0.8464], ["F", "2i", 0.2123, 0.2468, 0.2666], ["F", "2i", 0.2282, 0.6903, 0.6726]], "relaxed_in": "r²SCAN+rVV10", "starting_structure": "a measured one from the Crystallography Open Database"}, "ground_state": {"method": "r²SCAN+rVV10", "program": "dft", "energy_above_hull_meV_per_atom": 233, "magnetic_order": "ferromagnetic", "kind_of_order_is_decided_in_this_method": false}, "notes_on_the_results": {"notes": ["The plasma frequency is 0.37 eV at 13° from [101], 0.16 at 8° from [10−1] and 0.08 at 6° from the normal to the ac plane, with a root mean square of 0.24.", "The resistivity times λ is 302 × 10⁻¹⁶ Ω m² at 12° from [101], 1100 at 13° from [10−1] and 3400 at 10° from b, with a harmonic mean of 667. A product of over 999 isn't given as a value, since it is only rough, and the k-mesh's noise can make it far too low.", "The mean plasma frequency is 0.11 eV for the majority spin and 0.21 eV for the minority spin, which add in squares. In these sums the two spins have 0.06 and 0.03 states per eV and atom, with root-mean-square velocities of 0.28 and 0.76 × 10⁵ m/s. With one relaxation time, the current's spin polarisation is 61%, in favour of the minority spin.", "A plasma frequency under 0.2 eV may be mostly the k-mesh's noise.", "The remaining notes are on the crystal's structure and ground state.", "The crystal's relaxation moved far from the starting structure.", "Its cell's a ends 7% shorter than in the measured structure from which it began. The calculation leaves out thermal and zero-point expansion.", "The magnetic order is undecided, since the lowest states are too close to rank with confidence. The spins lie 8.0 Å or more apart and hardly couple, so they would be paramagnetic at all but the lowest temperatures.", "The ground state's Fermi level lies less than 0.1 eV above a gap of about 0.7 eV, with 1 electron between them for every 71 atoms, and about 0.3 eV below a gap of about 1.1 eV, with 2 holes between them for every 71 atoms."]}, "run_times": {"this_property": ["r²SCAN+rVV10 single point with band energies, 5 runs (71 atoms, 140 k-points, spin-polarised): from 3.0 min (bands at 58 k-points) to 11 min (bands at 320 k-points) on 16 vCPUs, summing to 26 min.", "BoltzTraP2, band interpolation and Boltzmann transport, 3 runs (71 atoms, 3 bands): from 2 s (58 irreducible k-points) to 3 s (418 irreducible k-points) on 4 vCPUs (AMD EPYC), summing to 7 s.", "Together these used 7.0 vCPU-hours."]}}